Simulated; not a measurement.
{"formula": "Cs4Rb3NaF8", "space_group": "R-3m", "property": "refractive index and optical absorption", "method": {"name": "r²SCAN by independent particles, moved to HSE06's gap, without excitons, local fields, phonons or spin–orbit coupling", "program": "dft", "known_error": "In our tests on 54 crystals with direct gaps over 1.2 eV, it missed the refractive index measured below the gap by 3% on average, while Abbe numbers were about a quarter too high, and absorption near the edge was often only half the measured."}, "notes": ["The onsets rest on HSE06's gap, which is too narrow in such halides, and leave out excitons, which lower a real edge and so take back part of that error. In our tests on five, that gap lay from 1.5 eV under the measured edge of absorption to 0.3 above it.", "The remaining notes are on the crystal's structure and ground state.", "The gap of a halide in r²SCAN is typically 25 to 35% too narrow, by our tests."], "values": {"refractive_index_at_long_wavelengths": 1.48, "electronic_permittivity": 2.2, "refractive_index_at_589_nm": 1.49, "birefringence_at_long_wavelengths": 0.004, "birefringence_at_589_nm": 0.004, "abbe_number": 80, "onset_of_direct_absorption_at_1_per_μm_eV": 7.54, "onset_above_band_gap_eV": 0.25, "onset_of_direct_absorption_at_10_per_μm_eV": 8.35, "direct_absorption_at_589_nm_per_μm": 0, "efficiency_of_an_ideal_solar_cell_0.5_μm_thick_by_direct_absorption_percent": 0.0}, "structure": {"cell": {"a": 8.076, "c": 19.918}, "sites": [["Cs", "3a", 0, 0, 0], ["Cs", "9e", 0.5, 0, 0], ["Rb", "9d", 0.5, 0, 0.5], ["Na", "3b", 0, 0, 0.5], ["F", "6c", 0, 0, 0.2437], ["F", "18h", 0.1571, 0.8429, 0.5733]], "relaxed_in": "r²SCAN", "starting_structure": "a calculated one from the Alexandria database"}, "ground_state": {"method": "r²SCAN", "program": "dft", "energy_above_hull_meV_per_atom": 54, "magnetic_order": "none"}, "notes_on_the_results": {"notes": ["Every transition is moved up by 1.16 eV, which makes the least direct gap 7.29 eV, as in HSE06. That is also its band gap. The calculated cell is nearly 4 copies of a smaller one, whose bands it folds together, so the least direct gap here may be an indirect gap of that smaller cell.", "The transition across r²SCAN's least direct gap, at Γ in this cell's folded zone, is weak: its Kane energy 2|p|²/m is 0.24 eV, as a mean over polarisations (0.16 across c and 0.41 along c). That is summed over the 3 transitions within about 0.03 eV of the lowest. The first transition at that point whose mean Kane energy is 1 eV or more lies 0.23 eV higher.", "The polarisations' onsets lie close together: their spread, from where one reaches 1 per μm to where all do, is 0.05 eV.", "Up to 14 eV, the mean ε₂, smoothed by 0.1 eV, has peaks of 1.7 at 10.5 eV and 2.6 at 13.6 eV."]}, "run_times": {"this_property": ["HSE06 single point with band energies (16 atoms, 16 k-points, bands at 2 k-points): 37 s on 16 vCPUs (Intel Xeon).", "r²SCAN single point with independent-particle optics (16 atoms, 4×4×4 k-mesh, 139 bands, k·p interpolation between the k-points): 2.2 min on 4 vCPUs (Intel Xeon).", "r²SCAN single point with independent-particle optics (16 atoms, 4×4×4 k-mesh, 1 k-point for the optics, 45 empty bands): 45 s on 4 vCPUs (Intel Xeon).", "Together these used 22 vCPU-minutes."]}}